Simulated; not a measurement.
{"formula": "Cu2NiSn", "space_group": "Fm-3m", "property": "cell", "units": {"volume": "Å³ per atom", "a": "Å"}, "notes": ["A calculated cell leaves out zero-point and thermal expansion, unless its method names them.", "The starting structure is a calculated one from the Materials Project, with 4 atoms in the primitive cell.", "Each ground state has the lowest of a few collinear magnetic orders, which needn't be the real crystal's.", "A method without structure_from relaxed the crystal itself. Its time sums all of its runs on this crystal, with any search of magnetic orders. A method with structure_from starts from that ground state, whose runs its time leaves out, and so does one with relaxed_again_from, which then relaxes the crystal by its own method. Runs on elements and free atoms, which many crystals share, are mostly left out too. Machines differ, so like runs' times can differ severalfold. K-points are counted before symmetry."], "calculated": {"learned potentials": [{"method": "MACE-MPA-0 (a learned potential that was trained on PBE), at its own relaxed structure and not DFT's", "program": "UPET 0.3.1; MACE 0.3.16; ASE 3.30", "calculation": "a look by learned potentials", "values": {"volume": 13.92}, "vCPU_hours": 0.64, "longest_run": "The learned potentials MACE-MPA-0, PET-MAD, PET-OMat and PET-OMATPES, relaxation in each (56 atoms): 50 s on 4 vCPUs (AMD EPYC)", "time_is_shared_with": ["PET-OMATPES", "PET-OMat"]}, {"method": "PET-OMat (a learned potential that was trained on PBE), at its own relaxed structure and not DFT's", "program": "UPET 0.3.1; MACE 0.3.16; ASE 3.30", "calculation": "a look by learned potentials", "values": {"volume": 13.9}, "vCPU_hours": 0.64, "longest_run": "The learned potentials MACE-MPA-0, PET-MAD, PET-OMat and PET-OMATPES, relaxation in each (56 atoms): 50 s on 4 vCPUs (AMD EPYC)", "time_is_shared_with": ["PET-OMATPES", "MACE-MPA-0"]}, {"method": "PET-OMATPES (a learned potential that was trained on r²SCAN), at its own relaxed structure and not DFT's", "program": "UPET 0.3.1; MACE 0.3.16; ASE 3.30", "calculation": "a look by learned potentials", "values": {"volume": 13.49}, "vCPU_hours": 0.64, "longest_run": "The learned potentials MACE-MPA-0, PET-MAD, PET-OMat and PET-OMATPES, relaxation in each (56 atoms): 50 s on 4 vCPUs (AMD EPYC)", "time_is_shared_with": ["PET-OMat", "MACE-MPA-0"]}], "the local density approximation": [{"method": "LDA", "program": "our DFT code", "values": {"volume": 12.87, "a": 5.906}, "magnetic_order": "none", "vCPU_hours": 0.067, "longest_run": "Our DFT code, LDA relaxation (4 atoms, 16×16×16 k-mesh, 5 steps): 9 s on 4 vCPUs (AMD EPYC)"}], "GGAs": [{"method": "AM05", "program": "VASP 6.6.1", "values": {"volume": 13.3, "a": 5.97}, "magnetic_order": "none"}, {"method": "BLYP", "program": "our DFT code", "values": {"volume": 15.0, "a": 6.214}, "magnetic_order": "none", "vCPU_hours": 0.061, "longest_run": "Our DFT code, BLYP single point (8 atoms, 256 k-points, spin-polarised, light settings): 10 s on 4 vCPUs (AMD EPYC)"}, {"method": "PBE", "program": "VASP 6.6.1", "values": {"volume": 14.04, "a": 6.079}, "magnetic_order": "none"}, {"method": "PBE", "program": "our DFT code", "values": {"volume": 14.04, "a": 6.078}, "magnetic_order": "none", "vCPU_hours": 0.057, "longest_run": "Our DFT code, PBE relaxation (4 atoms, 16×16×16 k-mesh, 5 steps): 10 s on 4 vCPUs (AMD EPYC)"}, {"method": "PBEsol", "program": "our DFT code", "values": {"volume": 13.33, "a": 5.974}, "magnetic_order": "none", "vCPU_hours": 0.071, "longest_run": "Our DFT code, PBEsol single point (8 atoms, 432 k-points, spin-polarised, light settings): 11 s on 4 vCPUs (AMD EPYC)"}, {"method": "PBEsol", "program": "VASP 6.6.1", "values": {"volume": 13.35, "a": 5.977}, "magnetic_order": "none"}, {"method": "revPBE", "program": "our DFT code", "values": {"volume": 14.36, "a": 6.125}, "magnetic_order": "none", "vCPU_hours": 0.057, "longest_run": "Our DFT code, revPBE single point (8 atoms, 256 k-points, spin-polarised, light settings): 8 s on 4 vCPUs (AMD EPYC)"}, {"method": "RPBE", "program": "our DFT code", "values": {"volume": 14.49, "a": 6.143}, "magnetic_order": "none", "vCPU_hours": 0.057, "longest_run": "Our DFT code, RPBE relaxation (4 atoms, 15×15×15 k-mesh, 4 steps): 6 s on 4 vCPUs (AMD EPYC)"}], "GGAs with dispersion forces": [{"method": "BEEF-vdW", "program": "VASP 6.6.1", "values": {"volume": 14.37, "a": 6.126}, "magnetic_order": "none"}, {"method": "optB86b-vdW", "program": "VASP 6.6.1", "values": {"volume": 13.69, "a": 6.028}, "magnetic_order": "none"}, {"method": "optB88-vdW", "program": "VASP 6.6.1", "values": {"volume": 14.02, "a": 6.077}, "magnetic_order": "none"}, {"method": "PBE+D3", "program": "our DFT code", "values": {"volume": 13.41, "a": 5.986}, "magnetic_order": "none", "vCPU_hours": 0.068, "longest_run": "Our DFT code, PBE+D3 single point (8 atoms, 432 k-points, spin-polarised, light settings): 12 s on 4 vCPUs (AMD EPYC)"}, {"method": "rev-vdW-DF2", "program": "VASP 6.6.1", "values": {"volume": 13.77, "a": 6.04}, "magnetic_order": "none"}, {"method": "revPBE+D3", "program": "our DFT code", "values": {"volume": 13.12, "a": 5.943}, "magnetic_order": "none", "vCPU_hours": 0.07, "longest_run": "Our DFT code, revPBE+D3 single point (8 atoms, 432 k-points, spin-polarised, light settings): 9 s on 4 vCPUs (AMD EPYC)"}, {"method": "rVV10", "program": "VASP 6.6.1", "values": {"volume": 14.28, "a": 6.113}, "magnetic_order": "none"}, {"method": "vdW-DF-cx", "program": "VASP 6.6.1", "values": {"volume": 13.47, "a": 5.995}, "magnetic_order": "none"}, {"method": "vdW-DF2", "program": "VASP 6.6.1", "values": {"volume": 15.64, "a": 6.302}, "magnetic_order": "none"}, {"method": "vdW-DF3-opt2", "program": "VASP 6.6.1", "values": {"volume": 13.71, "a": 6.031}, "magnetic_order": "none"}], "meta-GGAs": [{"method": "LAK", "program": "VASP 6.6.1", "values": {"volume": 14.36, "a": 6.125}, "magnetic_order": "none"}, {"method": "MS2", "program": "VASP 6.6.1", "values": {"volume": 13.44, "a": 5.991}, "magnetic_order": "none"}, {"method": "OFR2", "program": "VASP 6.6.1", "values": {"volume": 13.31, "a": 5.971}, "magnetic_order": "none"}, {"method": "r²SCAN", "program": "our DFT code", "values": {"volume": 13.49, "a": 5.998}, "magnetic_order": "none", "vCPU_hours": 0.071, "longest_run": "Our DFT code, r²SCAN single point (8 atoms, 432 k-points, spin-polarised, light settings): 8 s on 4 vCPUs (AMD EPYC)"}, {"method": "r²SCAN", "program": "VASP 6.6.1", "values": {"volume": 13.47, "a": 5.996}, "magnetic_order": "none"}, {"method": "r²SCAN", "program": "ABINIT 10.8.3", "values": {"volume": 13.53, "a": 6.004}, "magnetic_order": "none"}, {"method": "r²SCAN+D3", "program": "our DFT code", "values": {"volume": 13.22, "a": 5.958}, "magnetic_order": "none", "vCPU_hours": 0.073, "longest_run": "Our DFT code, r²SCAN+D3 single point (8 atoms, 432 k-points, spin-polarised, light settings): 18 s on 4 vCPUs (AMD EPYC)"}, {"method": "r²SCAN+D4", "program": "our DFT code", "values": {"volume": 13.33, "a": 5.974}, "magnetic_order": "none", "vCPU_hours": 0.076, "longest_run": "Our DFT code, r²SCAN+D4 single point (8 atoms, 432 k-points, spin-polarised, light settings): 14 s on 4 vCPUs (AMD EPYC)"}, {"method": "r²SCAN+rVV10", "program": "our DFT code", "values": {"volume": 13.32, "a": 5.973}, "magnetic_order": "none", "vCPU_hours": 0.12, "longest_run": "Our DFT code, r²SCAN+rVV10 single point (8 atoms, 432 k-points, spin-polarised, light settings): 18 s on 4 vCPUs (AMD EPYC)"}], "hybrid functionals": [{"method": "B3LYP", "program": "our DFT code", "values": {"volume": 14.51, "a": 6.146}, "magnetic_order": "none", "vCPU_hours": 1.1, "longest_run": "Our DFT code, B3LYP relaxation (4 atoms, 432 k-points, 5 steps): 76 s on 16 vCPUs (AMD EPYC)"}, {"method": "HSE06", "program": "our DFT code", "values": {"volume": 13.74, "a": 6.035}, "magnetic_order": "none", "vCPU_hours": 1.0, "longest_run": "Our DFT code, HSE06 relaxation (4 atoms, 432 k-points, 4 steps): 90 s on 16 vCPUs (AMD EPYC)"}, {"method": "HSE06+D3", "program": "our DFT code", "values": {"volume": 12.93, "a": 5.915}, "magnetic_order": "ferromagnetic, too faint to trust", "vCPU_hours": 2.5, "longest_run": "Our DFT code, HSE06+D3 relaxation (4 atoms, 432 k-points, spin-polarised, 4 steps): 3.5 min on 16 vCPUs (Intel Xeon)"}, {"method": "HSEsol", "program": "our DFT code", "values": {"volume": 13.24, "a": 5.961}, "magnetic_order": "none", "vCPU_hours": 0.99, "longest_run": "Our DFT code, HSEsol relaxation (4 atoms, 432 k-points, 4 steps): 93 s on 16 vCPUs (Intel Xeon)"}, {"method": "PBE0", "program": "our DFT code", "values": {"volume": 13.7, "a": 6.03}, "magnetic_order": "none", "vCPU_hours": 1.4, "longest_run": "Our DFT code, PBE0 relaxation (4 atoms, 432 k-points, 4 steps): 1.8 min on 16 vCPUs (Intel Xeon)"}, {"method": "r²SCAN0", "program": "our DFT code", "values": {"volume": 13.4, "a": 5.985}, "magnetic_order": "none", "vCPU_hours": 1.5, "longest_run": "Our DFT code, r²SCAN0 single point (4 atoms, 432 k-points, spin-polarised): 2.2 min on 16 vCPUs (Intel Xeon)"}, {"method": "r²SCANh", "program": "our DFT code", "values": {"volume": 13.44, "a": 5.991}, "magnetic_order": "ferromagnetic", "vCPU_hours": 1.9, "longest_run": "Our DFT code, r²SCANh relaxation (4 atoms, 432 k-points, spin-polarised, 3 steps): 2.8 min on 16 vCPUs (Intel Xeon)"}]}, "without_a_value": [{"methods": ["PBE+U in our DFT code"], "why": "Our set-up doesn't run it: PBE+U's Hubbard U and elements' energies were fitted to oxides, and don't hold in an alloy."}, {"methods": ["SCAN in VASP"], "why": "Our set-up doesn't run it."}, {"methods": ["revTPSS in VASP"], "why": "Our set-up doesn't run it."}, {"methods": ["r²SCAN-L in VASP"], "why": "Our set-up doesn't run it."}]}